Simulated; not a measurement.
{"formula": "Ca8MgN4", "space_group": "I4/m", "property": "Bader charges", "method": {"name": "r²SCAN, with Bader's analysis of the density", "program": "our DFT code", "known_error": "In our tests on over 100 crystals, our DFT code's and VASP's mean charges of an element differed by 0.01 e in the median, and by about 0.3 e at most, in perchlorates, where our DFT code's match a calculation with all the electrons."}, "notes": ["A Bader charge is not an oxidation state: in a salt it's usually smaller, and in an alloy it also counts how the atoms share the space.", "Our own script averages the atoms' charges, and gives any maximum of the density on a bond between two like atoms of a non-metal or metalloid to those atoms.", "Electrons between the atoms, as in an electride, count as an atom's unless the density has a maximum there."], "caution": "The crystal's structure or ground state is in some doubt; see the notes after the results.", "values": {"mean_charges_e": {"Ca": 1.31, "Mg": -1.83, "N": -2.1}, "mean_basin_volumes_Å3": {"Ca": 16.1, "Mg": 64.4, "N": 22.8}, "electrons_outside_the_atoms_per_formula_unit": 0.22}, "structure": {"cell": {"a": 12.674, "c": 3.598}, "sites": [["Ca", "8h", 0.0417, 0.3341, 0], ["Ca", "8h", 0.2995, 0.3447, 0], ["Mg", "2a", 0, 0, 0], ["N", "8h", 0.1547, 0.6676, 0]], "relaxed_in": "r²SCAN", "starting_structure": "a calculated one from the Alexandria database"}, "ground_state": {"method": "r²SCAN", "program": "our DFT code", "energy_above_hull_meV_per_atom": 56, "magnetic_order": "ferromagnetic", "kind_of_order_is_decided_in_this_method": false}, "notes_on_the_results": {"notes": ["The density has maxima away from the nuclei, whose 0.22 electrons per formula unit belong to no atom.", "The remaining notes are on the crystal's structure and ground state.", "The magnetic order is undecided, since no order with opposed spins was tried. DFT often gives a metal weak moments that the real one lacks, so this one's may not be real."]}, "run_times": {"this_property": ["Our DFT code, r²SCAN single point with Bader charges (13 atoms, 324 k-points, spin-polarised): 36 s on 16 vCPUs (AMD EPYC)."]}}